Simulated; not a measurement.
{"formula": "C18H16N14O2Zn", "space_group": "P-1", "property": "large polarons", "method": {"name": "r²SCAN+rVV10, by Fröhlich's model and Feynman's solution of it, from the band masses, the Born charges and the vibrations at Γ, with the response to a field in r²SCAN", "program": "dft", "known_error": "In our tests on six simple semiconductors and halides, the electrons' coupling lay within 20% of the value that follows from measurements in five (listed by Devreese, arXiv:cond-mat/0004497) and was half of it in CuCl (whose measured phonon we took from memory), and holes, edges of d or f bands and compounds of Pb, Bi or Po weren't tested."}, "notes": ["Masses are in electron masses, at the polar phonons' energy from each band edge, and α is the Fröhlich coupling. The model leaves out short-range forces, which can trap a carrier whatever its α.", "Here k is in the reciprocal vectors of the cell that is given.", "The remaining notes are on the crystal's structure and ground state.", "The gap in r²SCAN+rVV10 is typically 20 to 30% too narrow, by our tests."], "values": {"electron_frohlich_coupling": 3.69, "electron_polaron_binding_meV": 129, "electron_polaron_mass_m_e": 7.8, "hole_frohlich_coupling": null, "hole_polaron_binding_meV": null, "hole_polaron_mass_m_e": null, "mean_longitudinal_polar_phonon_meV": 34}, "structure": {"cell": {"a": 7.271, "b": 7.581, "c": 9.31, "alpha": 99.72, "beta": 96.35, "gamma": 110.29}, "sites": [["Zn", "1a", 0, 0, 0], ["C", "2i", 0.0747, 0.0737, 0.3362], ["C", "2i", 0.1166, 0.3416, 0.2793], ["C", "2i", 0.2577, 0.7154, 0.5052], ["C", "2i", 0.2728, 0.5456, 0.5329], ["C", "2i", 0.3587, 0.8871, 0.6087], ["C", "2i", 0.3827, 0.5451, 0.6649], ["C", "2i", 0.4041, 0.9262, 0.158], ["C", "2i", 0.4768, 0.8906, 0.7395], ["C", "2i", 0.484, 0.7177, 0.767], ["O", "2i", 0.1919, 0.2392, 0.9229], ["N", "2i", 0.0501, 0.1545, 0.2196], ["N", "2i", 0.1529, 0.199, 0.4633], ["N", "2i", 0.1701, 0.7025, 0.9981], ["N", "2i", 0.1792, 0.3705, 0.4255], ["N", "2i", 0.2347, 0.8898, 0.0629], ["N", "2i", 0.294, 0.6295, 0.0501], ["N", "2i", 0.4437, 0.7656, 0.1512], ["H", "2i", 0.0289, 0.9203, 0.3255], ["H", "2i", 0.1234, 0.4528, 0.2194], ["H", "2i", 0.1677, 0.7136, 0.4037], ["H", "2i", 0.2249, 0.3763, 0.9699], ["H", "2i", 0.3115, 0.2332, 0.8857], ["H", "2i", 0.3486, 1.0198, 0.5872], ["H", "2i", 0.3917, 0.4118, 0.6857], ["H", "2i", 0.4284, 0.2814, 0.131]], "relaxed_in": "r²SCAN+rVV10", "starting_structure": "a measured one from the Crystallography Open Database"}, "ground_state": {"method": "r²SCAN+rVV10", "program": "dft", "energy_above_hull_meV_per_atom": 235, "magnetic_order": "none"}, "notes_on_the_results": {"notes": ["ε∞ is 3.16 and ε₀ is 4.22, and 1/ε∞ − 1/ε₀, as a mean over directions, is 0.0839. The longitudinal polar modes that screen most lie between 14 and 123 meV. One mean stands for them only roughly.", "Electrons, at the zone-boundary point k = (0, 0, 0.5): the conductivity mass is 2.4, and α uses ⟨√m⟩² = 3.5. Summed over the polar modes, α is 3.69, and with a mean phonon of 33 meV the length √(ħ/2mω) is 5.8 Å. The polaron is bound by 129 meV, and its mass is 7.8. With the band's anisotropy, the coupling adds to the polaron's mass, to first order, as α = 4.99 would in a round band. By direction and band, the masses run from about 0.92 to 29 or more, so one mass stands for them only roughly. So heavy a carrier, with so short a length, may really be a small polaron, which this model doesn't describe. The band is no ellipsoid, and by a rough estimate its warping could change the polaron's mass by a tenth to a fifth. At the zone-boundary point k = (0, 0.5, 0) the conduction bands are within 0.03 eV of this edge, which a parabola with that conductivity mass wouldn't be, so the electrons' values are rough.", "Holes, at the zone-boundary point k = (0, 0.5, 0): the conductivity mass is 5.0, and α uses ⟨√m⟩² = 7.5. Summed over the polar modes, α is 5.13, and with a mean phonon of 35 meV the length √(ħ/2mω) is 3.8 Å. The polaron is bound by 192 meV, and its mass is 48. With the band's anisotropy, the coupling adds to the polaron's mass, to first order, as α = 7.27 would in a round band. By direction and band, the masses run from about 2.2 to 180 or more, so one mass stands for them only roughly. The polaron's mass is unsure, since at so strong a coupling it rises steeply with any error in α, and the carrier may trap itself. The conductivity mass and the polaron's mass are unsure, since they depend on how the band is interpolated and averaged between the calculated directions. None of these numbers for the holes counts as a value, since in r²SCAN+rVV10 another valley at a point near k = (0.19, 0.24, 0), or a flat stretch of the band, lies within 0.05 eV of their edge, and the model leaves that out.", "Each band within 0.12 eV of an edge is calculated out to 0.4 Å⁻¹ from it, and interpolated smoothly between the calculated directions. The conductivity mass is from the carriers' mean squared speed in those bands, by Boltzmann's weights. Their kT is set to two fifths of the phonons' energy, so that a parabolic band's current would be carried at that energy.", "For the coupling and the range of masses, a band is taken as a parabola in each direction, which understates α and the polaron's mass where it flattens further out. Where it doesn't reach the phonons' energy, the parabola is fitted where it comes nearest to that, and is rough. In the coupling, a split-off band counts by its Boltzmann factor at 300 K, or is left out if it's over 0.04 eV away and flat in some direction. A polaron's mass is the conductivity mass times the factor that Feynman's whole solution gives for the ellipsoid that best fits its band."]}, "run_times": {"this_property": ["r²SCAN+rVV10 finite-difference Γ-point phonons with their ground state (51 atoms, 24 k-points): 21 min on 16 vCPUs (Intel Xeon).", "r²SCAN DFPT permittivity and Born charges with their ground state (51 atoms, 24 k-points, further k-points of its own for the field's response): 56 s on 16 vCPUs (Intel Xeon).", "r²SCAN+rVV10 single point with band energies, 4 runs (51 atoms, 24 k-points): from 9 s (bands at 30 k-points) to 31 s (bands at 189 k-points) on 16 vCPUs, summing to 77 s.", "r²SCAN+rVV10 single point with band energies (51 atoms, 24 k-points, bands at 190 k-points): 63 s on 16 vCPUs (Intel Xeon).", "Together these used 6.4 vCPU-hours."]}}